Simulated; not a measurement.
{"formula": "CsBiGeS4", "space_group": "P2_1/c", "property": "an insulator's quasiparticle gap, as photoemission measures it", "method": {"name": "G₀W₀, starting from the crystal as relaxed in r²SCAN+rVV10", "program": "dft", "settings": {"start": "HSE06"}, "as_run": ["G₀W₀ from HSE06, by the DFT code, on the structure that r²SCAN+rVV10 relaxed in the DFT code, with the screening's full dependence on frequency and without spin–orbit coupling or phonons."], "by_quantity": ["band gap, least direct gap: G₀W₀ from HSE06"], "in_general": "One step of many-body perturbation theory corrects a starting functional's band edges for screened exchange and correlation. Excitons, phonons and spin–orbit coupling, which usually lower absorption edges, are left out. Started from r²SCAN it averaged 0.1 eV above 24 simple solids' measured gaps, and started from HSE06 0.3, scattering by 0.2. From r²SCAN, shallow filled d levels left gaps too narrow, by 1.4 eV in CuCl and 0.5 in ZnO, probably partly because our basis is incomplete. The DFT code calculates the quasiparticle levels. Our own scripts extrapolate them in plane waves and k-points, interpolate the corrections onto the crystal's denser bands, and for heavy atoms may estimate spin–orbit coupling from its effect in r²SCAN."}, "notes": ["G₀W₀ from HSE06, by the DFT code, on the structure that r²SCAN+rVV10 relaxed in the DFT code, with the screening's full dependence on frequency and without spin–orbit coupling or phonons."], "caution": "Some of these results are doubtful; see the notes after them.", "structure": {"cell": {"a": 6.543, "b": 6.847, "c": 18.995, "beta": 111.41}, "sites": [["Cs", "4e", 0.2103, 0.2523, 0.4667], ["Bi", "4e", 0.3166, 0.7054, 0.2766], ["Ge", "4e", 0.1228, 0.2267, 0.6621], ["S", "4e", 0.1471, 0.1689, 0.7806], ["S", "4e", 0.2267, 0.7547, 0.4096], ["S", "4e", 0.3127, 0.5157, 0.1402], ["S", "4e", 0.3007, 0.008, 0.1496]], "relaxed_in": "r²SCAN+rVV10", "starting_structure": "a measured one from the Crystallography Open Database"}, "values": {"band_gap_by_G₀W₀_from_HSE06_in_eV": 3.11, "least_direct_gap_by_G₀W₀_from_HSE06_in_eV": 3.26, "excess_of_the_least_direct_gap_over_the_band_gap_by_G₀W₀_from_HSE06_in_eV": 0.15}, "notes_on_the_results": {"notes": ["Band gap by G₀W₀: 3.11 eV, indirect, from a point near k = (0.19, 0.22, 0.17) to the zone-boundary point k = (0.5, 0, −1). The least direct gap is 3.26 eV, at the zone-boundary point k = (0.5, 0, −1). Here k is in the reciprocal axes of the conventional cell.", "In HSE06, G₀W₀'s two edge states lie 2.60 eV apart. With bare exact exchange in place of HSE06's exchange and correlation they would lie 8.0 eV apart, so screening takes back 4.9 eV. The quasiparticles' weights Z are 0.77 at the top and 0.81 at the bottom.", "Convergence: 9 k-points, with the screening and the empty bands cut off at 100 eV, give an unconverged 3.07 eV. Extrapolating the mesh, from 4 and 9 points, changes that by −0.05 eV. Extrapolating the basis, by runs with harder PAW files and cutoffs of up to 260 eV on a coarser mesh, from r²SCAN, and by a remainder that is fitted to higher cutoffs in small cells, changes it by +0.09 eV. An edge lies between the mesh's points, where the correction is interpolated. The numerical error is about ±0.07 eV, mostly from the basis.", "Spin–orbit coupling narrows r²SCAN's gap by 0.37 eV."], "on_the_method": {"caveats": ["An edge lies between the mesh's points, where the correction is interpolated. The numerical error is about ±0.07 eV, mostly from the basis."], "uncertainty_of_the_calculation": {"band gap": "0.07 eV"}}}, "run_times": {"this_calculation": ["G₀W₀@HSE06 quasiparticle energies with their ground state (28 atoms, 4 k-points, 1,923 bands, 100 eV screening cutoff): 1.7 min on 16 vCPUs (Intel Xeon).", "G₀W₀@HSE06 quasiparticle energies with their ground state (28 atoms, 9 k-points, 1,923 bands, 100 eV screening cutoff): 68 s on 60 vCPUs (AMD EPYC).", "G₀W₀@r²SCAN quasiparticle energies with their ground state, 2 runs (28 atoms, 2 k-points): 43 s (1,923 bands, 100 eV screening cutoff) and 1.8 min (2,076 bands, 105 eV screening cutoff) on 16 vCPUs (AMD EPYC).", "G₀W₀@r²SCAN quasiparticle energies with their ground state, 2 runs (28 atoms, 2 k-points): 79 s (3,953 bands, 165 eV screening cutoff) and 4.6 min (7,683 bands, 260 eV screening cutoff) on 60 vCPUs (AMD EPYC).", "r²SCAN+rVV10 single point with band energies (28 atoms, 12 k-points, bands at 4 k-points): 6 s on 16 vCPUs (AMD EPYC).", "r²SCAN single point (28 atoms, 12 k-points): 18 s on 4 vCPUs (Intel Xeon).", "r²SCAN single point (28 atoms, 60 k-points): 11 s on 16 vCPUs (AMD EPYC).", "r²SCAN single point with band energies, 2 runs (28 atoms, 12 k-points): 23 s (bands at 27 k-points) and 27 s (bands at 58 k-points) on 16 vCPUs.", "r²SCAN single point with band energies (28 atoms, 12 k-points, bands at 2 k-points): 21 s on 4 vCPUs (Intel Xeon).", "r²SCAN+SOC single point with band energies (28 atoms, 12 k-points, with a search for the band edges over many further k-points): 59 s on 16 vCPUs (AMD EPYC).", "Together these used 8.7 vCPU-hours."]}}